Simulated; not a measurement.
{"formula": "Y3Cu2Zn4", "space_group": "C2/m", "property": "Bader charges", "method": {"name": "r²SCAN, with Bader's analysis of the density", "program": "our DFT code", "known_error": "In our tests on over 100 crystals, our DFT code's and VASP's mean charges of an element differed by 0.01 e in the median, and by about 0.3 e at most, in perchlorates, where our DFT code's match a calculation with all the electrons."}, "notes": ["A Bader charge is not an oxidation state: in a salt it's usually smaller, and in an alloy it also counts how the atoms share the space.", "Our own script averages the atoms' charges, and gives any maximum of the density on a bond between two like atoms of a non-metal or metalloid to those atoms.", "Electrons between the atoms, as in an electride, count as an atom's unless the density has a maximum there."], "values": {"mean_charges_e": {"Y": 1.66, "Cu": -0.95, "Zn": -0.77}, "mean_basin_volumes_Å3": {"Y": 16.2, "Cu": 20.8, "Zn": 21.1}}, "structure": {"cell": {"a": 10.415, "b": 4.334, "c": 8.312, "beta": 111.54}, "sites": [["Y", "2a", 0, 0, 0], ["Y", "4i", 0.3261, 0, 0.3426], ["Cu", "4i", 0.3981, 0, 0.7296], ["Zn", "4i", 0.0438, 0, 0.3774], ["Zn", "4i", 0.2772, 0, 0.9409]], "relaxed_in": "r²SCAN", "starting_structure": "a calculated one from the Alexandria database"}, "ground_state": {"method": "r²SCAN", "program": "our DFT code", "energy_above_hull_meV_per_atom": 22, "magnetic_order": "none"}, "run_times": {"this_property": ["Our DFT code, r²SCAN single point with Bader charges (9 atoms, 576 k-points): 16 s on 16 vCPUs (AMD EPYC)."]}}